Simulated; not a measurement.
{"material": "amorphous Sb₃₄In₁₁Te₅₅", "nominal_atomic_percent": {"In": 11.0, "Sb": 34.0, "Te": 55.0}, "how_its_cells_were_made": "A learned potential (a NEP) cooled 6 melts of about 100 atoms (starting temperature 1200 K) at 0.7 to 6.3 K/ps, under 0.3 GPa, and another, PET-MAD, annealed them. VASP, in r²SCAN+rVV10 without spin, then relaxed each glass's atoms and volume at 0 K. The melts were cooled under a load, which was chosen to bring six trial glasses near their measured densities. So fast a quench leaves more disorder than a real glass has, and the composition may really crystallise or unmix.", "cell": "Number 1 of 6. One cell's values scatter about the glass's.", "atoms_in_the_cell": {"In": 11, "Sb": 33, "Te": 54}, "structure": {"method": "A learned potential's quench, last relaxed in r²SCAN+rVV10 by our DFT code.", "cubic_cell_side_angstrom": 15.038, "positions_angstrom": {"In": [[13.51, 2.38, 10.71], [9.69, 13.79, 7.96], [13.8, 3.68, 14.94], [3.23, 1.76, 4.64], [6.01, 5.66, 8.5], [4.7, 5.7, 13.09], [8.05, 13.18, 4.19], [7.31, 12.95, 10.81], [12.74, 9.23, 6.76], [5.55, 8.52, 4.7], [8.1, 1.13, 1.88]], "Sb": [[11.16, 5.79, 6.03], [8.77, 6.83, 11.82], [14.95, 0.57, 4.29], [13.68, 8.11, 0.51], [1.74, 2.07, 8.13], [11.08, 2.64, 6.23], [3.25, 13.05, 13.29], [6.91, 9.04, 12.3], [8.21, 5.58, 5.71], [14.12, 11.41, 2.59], [3.18, 11.98, 2.38], [8.73, 10.4, 14.07], [4.51, 9.58, 8.98], [8.63, 6.22, 14.67], [9.39, 8.99, 4.02], [0.13, 4.05, 2.39], [5.74, 15.01, 7.82], [14.32, 12.85, 11.94], [7.41, 1.58, 5.8], [1.9, 9.23, 5.32], [14.25, 6.75, 3.0], [5.85, 4.04, 2.72], [13.91, 13.46, 7.68], [6.07, 1.14, 12.79], [7.01, 12.48, 0.38], [0.5, 6.43, 12.45], [14.32, 8.35, 10.54], [13.41, 6.02, 8.99], [10.09, 2.19, 12.68], [12.35, 14.48, 14.67], [10.71, 11.37, 12.12], [2.44, 11.67, 9.44], [0.2, 14.59, 14.16]], "Te": [[6.11, 7.55, 14.83], [11.29, 10.87, 4.92], [8.34, 13.84, 13.28], [3.14, 4.1, 14.74], [3.51, 6.71, 5.67], [7.19, 6.51, 3.05], [12.76, 6.07, 13.81], [10.45, 14.91, 5.54], [0.49, 14.41, 9.83], [4.62, 10.89, 14.43], [5.3, 3.54, 5.55], [14.37, 6.87, 6.38], [1.41, 10.83, 11.91], [4.7, 14.99, 14.92], [0.0, 10.67, 7.73], [11.24, 2.45, 0.22], [0.73, 4.31, 9.83], [9.54, 13.69, 1.75], [11.73, 12.13, 8.89], [13.04, 2.53, 3.45], [12.66, 11.55, 14.43], [10.03, 8.48, 0.58], [10.91, 7.7, 8.3], [1.3, 8.0, 14.66], [7.34, 2.83, 14.75], [11.65, 8.71, 11.54], [7.16, 10.6, 3.13], [13.11, 14.04, 2.71], [1.94, 0.84, 2.31], [3.43, 5.42, 2.14], [7.86, 8.4, 6.5], [6.79, 4.81, 11.42], [6.0, 0.04, 3.53], [9.09, 3.16, 3.63], [8.27, 0.38, 9.75], [11.8, 0.05, 11.78], [13.15, 1.49, 7.99], [3.33, 9.15, 2.75], [0.24, 2.16, 12.98], [1.2, 3.43, 5.77], [11.49, 6.38, 3.27], [4.53, 13.56, 10.7], [11.37, 4.2, 11.11], [7.33, 12.53, 6.88], [3.14, 7.08, 8.75], [4.18, 10.66, 6.36], [8.85, 3.35, 7.9], [3.11, 14.68, 6.48], [4.55, 2.7, 9.02], [1.15, 12.15, 4.47], [8.51, 10.54, 10.08], [1.06, 11.64, 0.55], [3.64, 2.44, 11.68], [3.21, 7.65, 11.65]]}}, "density": {"method": "The volume that VASP's r²SCAN+rVV10 gave after the learned potential's quench.", "known_error": "It was about 4% under the measured density in 32 chalcogenide glasses and films.", "g_per_cm3": 5.94}, "thermal_conductivity": {"method": "Calculated by the harmonic theory of Allen and Feldman, in r²SCAN+rVV10 without spin, by our plane-wave PAW DFT code. That relaxed the cell's atoms again at its volume, to 0.003 eV/Å, and found its force constants by perturbation theory, at 300 eV and Γ. They were interpolated to 4×4×4 wavevectors, with the long-ranged forces of the Born charges. A mode's diffusivity sums its couplings to the others by the heat flux, and we gave that sum's delta function a Gaussian's standard deviation of 0.28 meV, which is four spacings of the lower half of the modes. The modes have Bose–Einstein statistics, and the structure is frozen at every temperature. Anharmonicity, the long free paths of sound waves, any electrons' heat and a film's interfaces are left out.", "known_error": "It usually reads low, and it failed its check on changes. For about 35 chalcogenide glasses and films at room temperature, it gave a median of about 0.75 of the measured value, and 0.6 to 1.15 for eight in ten. Most bulk selenides read about 0.7, as did Ge₂Sb₂Te₅, the best-measured film, while one laboratory's films and two Te-rich glasses mostly read high. It followed the changes among bulk Ge–Ga–Se glasses, but among like tellurides it did worse than assuming none. Other temperatures are unchecked, and many such glasses soften or crystallise below 600 K.", "at_300_k_w_per_m_k": 0.163, "along_x_y_and_z_at_300_k_w_per_m_k": [0.168, 0.153, 0.169], "by_temperature_w_per_m_k": {"100 K": 0.152, "150 K": 0.159, "200 K": 0.161, "250 K": 0.163, "300 K": 0.163, "400 K": 0.164, "500 K": 0.164, "600 K": 0.164}}, "dielectric_response": {"method": "Perturbation theory in r²SCAN+rVV10 by our DFT code, on one shifted k-point, with the ions' part from the harmonic modes at Γ. One soft mode can dominate that part in a cell.", "known_error": "These weren't checked against measurements, and defect levels in a quenched cell's gap can inflate them. In 99 chalcogenide cells the electronic constant was a median 6% above that of a method in VASP, and the static one 9%. In this cell, the program warned that the k-points may be too few for this response.", "electronic_dielectric_constant": 20.3, "static_dielectric_constant": 75.8, "mean_born_charges_e": {"In": 3.21, "Sb": 2.61, "Te": -2.25}}, "notes_on_the_results": {"remarks": ["5 of the 6 melts showed Bragg peaks at first, and ended amorphous only when cooled again, faster."]}, "run_times": ["r²SCAN+rVV10 relaxation, perturbation theory with a field and Allen–Feldman sums in our DFT code (98 atoms): 3,275 s on 16 vCPUs (AMD EPYC)."]}